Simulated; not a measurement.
{"material": "amorphous SiO₂/largely crystalline HfO₂ with an oxide layer of 50% Ge and 50% Ra", "family": "dipole layers between amorphous silica and largely crystalline hafnia", "design": {"dopant": "Ra", "codopant": "Ge", "share": 50}, "added_cations_1e14_per_cm2": {"Ge": 3.63, "Ra": 3.63}, "method": "Learned potentials made this structure. NEP89 quenched the two films, and PET-MAD relaxed them, and then, with every mass set to 25 u, melted the middle of the stack at 5000 K, held it at 3200 K for 4.5 ps, cooled it to 1400 K in 9 ps and then to 100 K, and relaxed it. r²SCAN at 500 eV (PAW, Γ point, dipole correction) then relaxed it for up to 12 steps, towards 0.12 eV/Å. Atoms tagged 0 stayed where the potentials put them, and those tagged 2 moved as one body. The undoped stacks' and crystalline oxides' values were calculated beforehand in the DFT code, with the same PAW files. A threshold shift is the vacuum step of a blank, which is the same stack with a layer of HfO₂, less this stack's.", "check_against_measurements": "This method missed its check: for six elements, differences between mean shifts were 0.32 V off, where 0.25 was allowed and predicting no change gives 0.44. That supports a large change's direction, and not its size. The other quantities are unchecked. No measured shift was compared for Ge. No measured shift was compared for Ra.", "limits": "There is no silicon channel, gate metal or fixed charge, and the layer was put at the interface by hand. The potentials have no explicit long-range electrostatics. PET-MAD's energies favour large dipoles more than r²SCAN's do, so it probably exaggerates differences between layers. The slab's free faces can set its gap. The melt's height is fixed by an assumed volume for each oxide, which the added thickness mostly repeats.", "note": "This is one small glass. Its step scatters from glass to glass by 0.6 to 1.2 V, depending on the layer, so only the mean of many is a prediction. A state's shares are as the DFT code divides it among the atoms, and another division would give other shares.", "zero_of_the_shifts": "The blank only adds HfO₂ to HfO₂, which should shift nothing, yet its vacuum step lies 0.26 ± 0.05 V from that of the stack with no layer, for an unknown cause. So the zero of these shifts is unsure by about that much, and those from the blank were mostly more negative than the measured ones.", "threshold_shift_of_all_cells_V": {"mean": -0.895, "standard_error": 0.082, "cells": 118, "mean_from_the_stack_with_no_layer": -0.644}, "left_out_of_the_mean_because": "the gap was under 0.2 eV", "r2SCAN": {"vacuum_step_hafnia_less_silica_eV": 0.514, "slab_gap_eV": 0.034, "highest_filled_state_shares": {"Si": 0.0, "O": 0.85, "Hf": 0.03, "Ge": 0.1, "Ra": 0.02}, "lowest_empty_state_shares": {"Si": 0.01, "O": 0.6, "Hf": 0.02, "Ge": 0.35, "Ra": 0.01}, "threshold_shift_V": -0.91, "largest_force_left_eV_per_angstrom": 0.415, "dopants": {"Ge": {"effective_coordination_number": 3.88, "oxygen_bond_angstrom": 1.768, "share_of_its_oxygens_on_Si": 0.8, "share_of_its_oxygens_on_Hf": 0.13}, "Ra": {"effective_coordination_number": 6.54, "oxygen_bond_angstrom": 2.8, "share_of_its_oxygens_on_Si": 0.33, "share_of_its_oxygens_on_Hf": 0.75}}, "Si_O_Si_bridges": 39, "oxygens_on_one_Si": 18, "O_O_bonds": 0}, "structure_from_the_learned_potentials": {"cell_angstrom": [10.5, 10.5, 31.0], "elements": "Si O O Si Si Si Si O O Si Si O Si O O O O O O Si O O Si O O O O Si O Si O Si O O O O O O Si O O O Si O Si O Si Si O Si O Si Si O O Si O O O O O O O Si O Si O O O O O O O O O O Hf O O O O O O Hf Hf O Hf Hf Hf Hf O Hf O O Hf Hf Hf O O O O O O Hf Hf O O O O O O O Hf O O Hf O O O O O Hf O Hf O O O O O O O Hf O Hf O Hf Hf O O O Hf O Hf Hf Ge O O O O O Ra O O Ra O O O O O Ra Ge Ge Ra Ge", "tags": "11100111110010101000110110011010100010101011100001110010100110110111010111121121121111111211121121112122112111212211122121112212122112112111221111111111111111111111", "positions_angstrom": [[0.693, 9.535, 14.62], [3.164, 5.398, 10.301], [6.353, 8.641, 11.633], [3.596, 3.694, 6.809], [5.059, 10.08, 8.629], [7.162, 2.361, 12.262], [2.641, 5.795, 15.574], [10.072, 0.233, 14.523], [6.731, 5.612, 14.439], [0.994, 7.463, 12.272], [6.963, 6.134, 8.396], [6.933, 4.547, 8.687], [10.193, 9.564, 11.103], [4.485, 0.013, 5.418], [6.249, 1.307, 13.07], [4.47, 0.942, 7.933], [2.242, 10.035, 14.787], [0.477, 1.61, 8.076], [4.698, 9.013, 7.481], [1.615, 8.083, 7.268], [4.968, 6.071, 12.229], [10.395, 5.937, 9.502], [4.222, 6.594, 6.762], [0.234, 3.82, 11.761], [8.791, 4.224, 10.353], [10.227, 4.294, 7.418], [6.672, 10.283, 8.795], [4.802, 9.03, 11.346], [2.414, 4.119, 13.061], [5.058, 1.201, 6.415], [7.53, 3.788, 12.937], [3.952, 9.093, 6.017], [9.919, 10.48, 9.839], [4.401, 7.62, 5.481], [2.312, 8.982, 6.058], [0.42, 6.954, 7.195], [4.888, 3.568, 13.13], [8.428, 6.353, 7.694], [3.049, 3.904, 9.703], [5.656, 6.439, 7.504], [0.346, 0.137, 12.158], [4.059, 3.789, 8.356], [3.446, 2.984, 12.566], [3.438, 2.896, 10.911], [7.585, 3.415, 9.631], [4.502, 2.638, 5.965], [7.608, 0.792, 7.896], [0.862, 3.185, 7.893], [8.03, 2.126, 8.768], [7.552, 7.665, 11.213], [4.085, 7.773, 10.592], [10.153, 4.996, 10.802], [9.959, 5.845, 7.934], [2.048, 3.235, 6.793], [0.907, 8.482, 11.022], [10.395, 0.1, 8.33], [7.122, 7.025, 9.767], [1.39, 3.783, 9.32], [3.802, 5.15, 6.16], [4.555, 10.097, 10.146], [3.256, 1.584, 13.28], [8.996, 0.065, 7.467], [0.499, 8.248, 13.624], [3.647, 6.469, 11.389], [0.916, 9.347, 8.069], [7.983, 5.259, 13.387], [6.636, 2.757, 10.777], [8.867, 8.638, 11.316], [6.688, 1.162, 6.58], [0.051, 6.171, 11.968], [2.917, 7.122, 7.677], [7.857, 6.399, 12.222], [3.792, 0.044, 21.55], [1.165, 3.623, 21.22], [9.339, 2.487, 20.425], [6.625, 0.134, 25.582], [8.238, 7.708, 19.724], [1.67, 5.712, 19.103], [8.555, 5.911, 23.941], [0.252, 2.701, 14.043], [3.683, 5.282, 20.596], [9.819, 3.87, 23.2], [4.144, 10.103, 16.456], [8.233, 0.85, 19.646], [0.264, 4.249, 19.513], [9.943, 8.166, 18.879], [0.501, 9.743, 19.496], [5.292, 6.544, 21.008], [10.497, 2.239, 22.109], [5.153, 5.711, 24.451], [8.959, 7.538, 21.791], [5.482, 2.07, 22.528], [2.075, 8.438, 18.697], [3.465, 9.302, 24.409], [5.532, 9.868, 20.696], [10.179, 5.802, 22.586], [7.492, 7.489, 23.235], [3.519, 7.405, 22.133], [7.838, 6.914, 17.871], [2.482, 6.894, 12.435], [6.537, 4.712, 25.425], [1.894, 2.962, 18.903], [0.257, 7.412, 23.705], [5.385, 9.753, 24.391], [2.385, 9.251, 16.905], [6.336, 8.266, 21.692], [7.299, 2.577, 23.492], [6.136, 5.912, 22.74], [7.134, 1.437, 17.969], [1.059, 8.357, 21.108], [1.877, 2.374, 23.326], [9.389, 10.054, 20.852], [2.629, 0.446, 23.154], [5.951, 7.781, 24.561], [9.425, 5.122, 14.089], [2.501, 7.274, 20.253], [4.474, 8.017, 19.844], [6.27, 0.166, 22.774], [4.511, 3.998, 23.428], [1.902, 0.351, 18.222], [3.398, 6.442, 24.953], [2.806, 3.966, 22.373], [2.61, 7.29, 16.234], [4.271, 0.186, 14.292], [8.434, 9.168, 23.852], [9.778, 0.702, 23.296], [7.166, 9.451, 19.417], [8.79, 2.298, 25.531], [9.809, 5.556, 20.608], [1.726, 5.537, 22.919], [4.345, 1.188, 23.978], [2.988, 1.398, 19.786], [1.368, 0.816, 21.018], [8.067, 0.827, 24.412], [9.756, 0.48, 18.44], [10.08, 9.162, 22.619], [8.191, 3.954, 24.626], [6.437, 1.366, 20.715], [9.74, 4.158, 17.812], [3.936, 2.618, 21.213], [2.348, 7.57, 23.709], [1.344, 9.501, 23.457], [5.266, 1.183, 17.433], [3.357, 4.508, 18.506], [5.164, 5.168, 13.697], [6.158, 9.85, 14.827], [4.382, 2.702, 18.336], [1.28, 5.576, 14.676], [8.63, 1.607, 12.185], [4.167, 9.458, 12.735], [5.693, 7.71, 16.803], [6.988, 6.1, 20.164], [4.922, 5.553, 18.047], [7.102, 4.212, 18.446], [4.133, 5.812, 14.92], [2.533, 4.614, 16.665], [4.498, 0.17, 19.066], [5.35, 1.728, 15.507], [0.46, 9.079, 16.171], [10.046, 6.611, 16.633], [0.651, 4.387, 13.425], [10.055, 1.363, 13.127], [0.328, 2.076, 16.691], [7.054, 0.918, 14.804]]}, "structure_after_r2SCAN": {"cell_angstrom": [10.5, 10.5, 31.0], "elements": "Si O O Si Si Si Si O O Si Si O Si O O O O O O Si O O Si O O O O Si O Si O Si O O O O O O Si O O O Si O Si O Si Si O Si O Si Si O O Si O O O O O O O Si O Si O O O O O O O O O O Hf O O O O O O Hf Hf O Hf Hf Hf Hf O Hf O O Hf Hf Hf O O O O O O Hf Hf O O O O O O O Hf O O Hf O O O O O Hf O Hf O O O O O O O Hf O Hf O Hf Hf O O O Hf O Hf Hf Ge O O O O O Ra O O Ra O O O O O Ra Ge Ge Ra Ge", "tags": "11100111110010101000110110011010100010101011100001110010100110110111010111121121121111111211121121112122112111212211122121112212122112112111221111111111111111111111", "positions_angstrom": [[0.016, 9.288, 14.646], [3.222, 5.257, 10.379], [6.036, 8.586, 11.65], [3.596, 3.694, 6.809], [5.059, 10.08, 8.629], [7.038, 2.384, 12.201], [2.229, 5.567, 15.688], [9.367, -0.021, 14.432], [6.403, 5.463, 14.521], [0.542, 7.351, 12.215], [6.963, 6.134, 8.396], [6.933, 4.547, 8.687], [9.964, 9.548, 11.096], [4.485, 0.013, 5.418], [6.204, 1.3, 13.087], [4.47, 0.942, 7.933], [1.495, 9.953, 14.844], [0.477, 1.61, 8.076], [4.698, 9.013, 7.481], [1.615, 8.083, 7.268], [4.507, 6.144, 12.553], [10.36, 5.847, 9.499], [4.222, 6.594, 6.762], [0.214, 3.966, 11.789], [8.652, 4.156, 10.439], [10.227, 4.294, 7.418], [6.672, 10.283, 8.795], [4.493, 8.942, 11.334], [2.168, 3.786, 13.294], [5.058, 1.201, 6.415], [7.241, 3.811, 12.864], [3.952, 9.093, 6.017], [9.86, 10.483, 9.826], [4.401, 7.62, 5.481], [2.312, 8.982, 6.058], [0.42, 6.954, 7.195], [4.655, 3.454, 13.142], [8.428, 6.353, 7.694], [3.023, 3.818, 9.72], [5.656, 6.439, 7.504], [0.128, 0.061, 12.211], [4.059, 3.789, 8.356], [3.229, 2.81, 12.602], [3.266, 2.764, 10.944], [7.497, 3.378, 9.622], [4.502, 2.638, 5.965], [7.608, 0.792, 7.896], [0.862, 3.185, 7.893], [8.03, 2.126, 8.768], [7.308, 7.676, 11.274], [3.743, 7.688, 10.646], [9.953, 5.014, 10.827], [9.959, 5.845, 7.934], [2.048, 3.235, 6.793], [0.623, 8.425, 11.01], [10.395, 0.1, 8.33], [7.052, 7.005, 9.794], [1.39, 3.783, 9.32], [3.802, 5.15, 6.16], [4.439, 10.007, 10.106], [3.071, 1.345, 13.221], [8.996, 0.065, 7.467], [0.03, 8.089, 13.572], [3.329, 6.396, 11.482], [0.916, 9.347, 8.069], [7.667, 5.251, 13.435], [6.48, 2.695, 10.711], [8.562, 8.747, 11.348], [6.688, 1.162, 6.58], [-0.592, 6.275, 11.856], [2.917, 7.122, 7.677], [7.451, 6.475, 12.374], [2.793, -0.477, 21.63], [0.288, 2.748, 21.202], [8.327, 1.795, 20.562], [5.576, -0.525, 25.665], [7.265, 7.252, 19.924], [0.74, 5.189, 19.151], [7.506, 5.252, 24.024], [-0.117, 2.516, 14.122], [2.613, 4.702, 20.784], [8.77, 3.211, 23.283], [3.416, 9.782, 16.506], [7.246, 0.264, 19.741], [-0.531, 3.688, 19.602], [9.025, 7.518, 19.03], [-0.484, 9.166, 19.571], [4.326, 5.974, 20.919], [9.465, 1.613, 22.26], [4.104, 5.052, 24.534], [7.983, 6.862, 21.917], [4.432, 1.435, 22.634], [1.092, 7.9, 18.701], [2.417, 8.643, 24.492], [4.526, 9.294, 20.784], [9.127, 5.158, 22.708], [6.443, 6.83, 23.318], [2.453, 6.838, 22.202], [7.059, 6.4, 18.063], [1.963, 6.622, 12.322], [5.489, 4.053, 25.508], [1.175, 2.462, 18.888], [-0.791, 6.753, 23.788], [4.336, 9.094, 24.474], [1.636, 8.891, 17.068], [5.41, 7.68, 21.689], [6.25, 1.918, 23.575], [4.995, 5.327, 22.757], [6.31, 0.963, 18.007], [0.031, 7.747, 21.167], [0.828, 1.715, 23.409], [8.274, 9.295, 20.883], [1.581, -0.213, 23.237], [4.902, 7.122, 24.644], [9.117, 5.013, 14.084], [1.501, 6.741, 20.338], [3.42, 7.618, 19.994], [5.222, -0.493, 22.857], [3.462, 3.339, 23.511], [0.958, -0.159, 18.358], [2.35, 5.783, 25.036], [1.8, 3.368, 22.439], [2.206, 7.09, 16.265], [3.475, -0.18, 14.341], [7.385, 8.509, 23.936], [8.729, 0.043, 23.38], [6.081, 8.898, 19.379], [7.741, 1.639, 25.614], [8.904, 4.815, 20.748], [0.677, 4.878, 23.002], [3.297, 0.529, 24.061], [1.89, 0.867, 20.003], [0.309, 0.075, 21.104], [7.019, 0.168, 24.495], [8.777, -0.17, 18.514], [9.038, 8.512, 22.724], [7.143, 3.294, 24.709], [5.487, 0.746, 20.815], [8.978, 3.577, 17.913], [3.005, 2.067, 21.245], [1.3, 6.91, 23.792], [0.295, 8.842, 23.54], [4.426, 0.812, 17.609], [2.582, 4.059, 18.671], [4.812, 5.033, 13.839], [5.541, 9.526, 14.666], [3.82, 2.542, 18.149], [0.962, 5.454, 14.664], [8.495, 1.665, 12.071], [3.702, 9.279, 12.694], [5.056, 7.404, 16.912], [6.167, 5.596, 20.367], [4.074, 5.327, 18.705], [6.39, 3.799, 18.589], [3.788, 5.42, 15.186], [1.943, 4.459, 16.797], [3.512, -0.117, 19.157], [4.713, 1.353, 15.495], [-0.21, 8.733, 16.152], [9.508, 6.078, 16.868], [0.405, 4.176, 13.542], [9.746, 1.206, 13.159], [-0.516, 1.483, 16.833], [6.164, 0.635, 14.723]]}, "run_times": ["melt and quench of 2 cells with the learned potential PET-MAD, 64 runs (164 atoms): 2,034 to 4,594 s each on 4 vCPUs (AMD EPYC, Intel Xeon).", "r²SCAN relaxation, 128 runs (164 atoms): 271 to 3,019 s each on 16 vCPUs (AMD EPYC, Intel Xeon).", "HSE06 single point, 4 runs (164 atoms): 438 to 837 s each on 16 vCPUs (AMD EPYC, Intel Xeon)."]}